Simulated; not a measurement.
{"formula": "LiMnSc4S8", "space_group": "Cm", "property": "vacancy", "of": {"defect": "Sc vacancy", "site": ["Sc", "2a", 0.7604, 0, 0.2714], "charge": 0}, "method": {"name": "r²SCAN supercell, relaxed in a fixed cell", "program": "dft", "known_error": "In 25 pure metals the vacancy's energy was 0.3 eV from the measured one on average and up to 1.1 eV off, and five vacancies other than O's in compounds with a gap were 0.2 to 1.1 eV too low; no alloy or metallic compound was checked, and of magnetic compounds only two oxides, whose O vacancies were 0.3 and 0.9 eV too high."}, "notes": ["It is in a ferromagnetic supercell of 84 atoms that repeats every 13.0 Å.", "In the compound the chemical potential of Sc is at most its element's, and wherever it is lower, the vacancy costs less by as much.", "Only the neutral defect was calculated, though in a crystal with a gap a charged one may cost less.", "An element's sites are numbered in the order in which the structure lists them.", "The remaining notes are on the crystal's structure and ground state.", "r²SCAN can choose the wrong magnetic order, or give one to a crystal that really has none."], "caution": "The crystal's structure or ground state is in some doubt; see the notes after the results.", "values": {"formation_energy_with_its_atom_put_in_its_element_eV": 6.49, "the_same_with_no_atom_moved_eV": 7.57, "element_as": "hcp Sc (space group P6_3/mmc, ferromagnetic in r²SCAN, unlike the real metal; the moments lower that metal by about 40 meV per Sc atom)", "change_of_net_moment_muB": -3.0}, "structure": {"cell": {"a": 13.045, "b": 7.47, "c": 7.347, "beta": 123.89}, "sites": [["Li", "2a", 0, 0, 0], ["Mn", "2a", 0.3627, 0, 0.6267], ["Sc", "2a", 0.3737, 0, 0.1187], ["Sc", "2a", 0.7604, 0, 0.2714], ["Sc", "4b", 0.1331, 0.2401, 0.6404], ["S", "2a", 0.1264, 0, 0.3953], ["S", "2a", 0.1409, 0, 0.8895], ["S", "2a", 0.6162, 0, 0.3829], ["S", "2a", 0.6339, 0, 0.8767], ["S", "4b", 0.3698, 0.2266, 0.859], ["S", "4b", 0.3885, 0.2238, 0.4123]], "relaxed_in": "r²SCAN", "starting_structure": "a calculated one from the Alexandria database"}, "ground_state": {"method": "r²SCAN", "program": "dft", "energy_above_hull_meV_per_atom": 81, "magnetic_order": "ferromagnetic"}, "notes_on_the_results": {"notes": ["Of the sites that DFT relaxed, the cheapest is Sc2. In the unrelaxed cell, electrons or holes crowd the bands, for which our own rough estimate has taken 0.54 eV off. Without such corrections, relaxing gains 1.63 eV.", "Relaxing moves the nearest atoms: 4 S by between 0.03 Å inwards and 0.29 Å outwards. The distances that shorten by 0.4 Å or more, to under 3.6 Å, are 1 Mn–S from 2.94 to 2.33 Å and 2 Mn–S from 2.94 to 2.51 Å.", "The crystal's gap in r²SCAN is 0.34 eV, and the vacancy leaves 2.0 empty states in it, about 0.2 eV above the valence band.", "A learned potential (PET-OMat) gave DFT its first guess, and found no other low minimum by pushing the atoms around this vacancy. From the undistorted crystal, DFT reached the same energy. Seven further starting structures for DFT, on one of the sites, had a new bond between two of the vacancy's anions, or one anion moved into the empty site. Those gave no clearly lower form. Also relaxed: Sc2 from a starting structure with bonded anions, 0.10 eV higher (its largest move is S's 0.45 Å and its shortest new contact is Mn–S at 2.34 Å); Sc2 from a starting structure with an anion in the empty site, 0.47 eV higher (its largest move is S's 2.54 Å and its shortest new contact is S–S at 2.09 Å); Sc2 from a starting structure with an anion in the empty site, 0.58 eV higher (its largest move is S's 2.33 Å, its shortest new contact is S–S at 2.07 Å and its highest filled level lies about 0.2 eV above the valence band); Sc2 from a starting structure with bonded anions, 1.00 eV higher; Sc2 from a starting structure with an anion in the empty site, 1.11 eV higher; Sc2 from a starting structure with bonded anions, 1.12 eV higher. Further sites were relaxed only with that potential, which puts Sc3 and Sc1 higher, though it can misrank them.", "The remaining notes are on the crystal's structure and ground state.", "The crystal's relaxation began in space group R3m with 14 atoms in the primitive cell, and didn't keep that symmetry.", "Without a U, the gap in r²SCAN of a compound with moments on an open d shell can be several times too narrow."]}, "run_times": {"this_property": ["The learned potential PET-OMat, relaxations of a supercell with a vacancy (83 atoms, 3 defect positions): 63 s on 16 vCPUs (Intel Xeon).", "r²SCAN relaxation in a fixed cell, 10 runs (6 k-points, spin-polarised): from 82 s (83 atoms, 5 steps) to 7.0 min (83 atoms, 13 steps) on 16 vCPUs, summing to 33 min.", "r²SCAN single point, 8 runs (spin-polarised): from 14 s (28 atoms, 18 k-points) to 1.9 min (83 atoms, 6 k-points) on 16 vCPUs, summing to 10 min.", "Together these used 12 vCPU-hours.", "Its runs, timed or not, include those on the perfect crystal, but not any shared ones behind its element's energy."]}}